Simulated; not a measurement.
{"formula": "AgCu3Pd4O12", "space_group": "Im-3", "property": "magnetic ground state among collinear orders", "method": {"name": "r²SCAN+U (U = 3 eV on Cu)", "program": "dft", "known_error": "It can choose the wrong order, or give one to a crystal that really has none, and on three antiferromagnets of divalent Cu in our tests, r²SCAN with a U made the strongest coupling 1.3 to 1.9 times the measured one. Its competing phases and elements may have used any of our builds. Put on one zero, their energies agreed within 0.13 meV per atom in nine of ten, but about one magnetic run in fifty ended in another state."}, "notes": ["The moments are spins alone, and a site's is that within a sphere whose radius is about 0.4 of its atom's shortest bond."], "caution": "Some of these results are doubtful; see the notes after them.", "values": {"magnetic_order": "antiferromagnetic", "kind_of_order_is_decided_in_this_method": true, "net_moment_μB_per_formula_unit": 0.0, "site_moments_μB": {"Cu": [0.43, -0.43]}, "list_of_orders": [{"order": "the ground state's order (spins opposed in 1/3 of the Cu–Cu pairs at 3.72 Å)", "energy_meV_per_magnetic_atom": -4.5}, {"order": "spins opposed in all of the Cu–Cu pairs at 3.72 Å", "energy_meV_per_magnetic_atom": -4.1}, {"order": "parallel spins", "energy_meV_per_magnetic_atom": 0}, {"order": "spins opposed in 2/3 of the Cu–Cu pairs at 3.72 Å", "energy_meV_per_magnetic_atom": 5.5}]}, "structure": {"cell": {"a": 7.444}, "sites": [["Ag", "2a", 0, 0, 0], ["Cu", "6b", 0, 0.5, 0.5], ["Pd", "8c", 0.25, 0.25, 0.25], ["O", "24g", 0, 0.1748, 0.3174]], "relaxed_in": "r²SCAN+U (U = 3 eV on Cu)", "starting_structure": "a calculated one from the Open Quantum Materials Database"}, "ground_state": {"method": "r²SCAN+U", "program": "dft", "energy_above_hull_meV_per_atom": 87}, "notes_on_the_results": {"notes": ["By their coarse meshes of k-points, the list's energies can be several meV off.", "Spins are opposed in 1/3 of the Cu–Cu pairs at 3.72 Å and in 2/3 at 5.26 Å. The spins form alternating (100) layers, 3.7 Å apart.", "This is the lowest state found from 12 collinear starts. The list's distances and energies, per Cu, are from rougher runs with fewer k-points, on the structure relaxed from parallel spins. With the full k-points, and relaxed only where that promised a gain, this state lies 6.7 meV per Cu below parallel spins. Relaxing this order promised next to no gain, so its structure is the one to which the parallel start relaxed. The list leaves out the state without moments, which lies at +50.", "The electrons with a U may settle in several states, and this is the lowest that a search found in this cell.", "The crystal comes out as a metal with its U, which suits insulators: a U favours moments, and an order of charges or orbitals that would open a gap can be missed."]}}